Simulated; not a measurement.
{"formula": "P2S7", "space_group": "P2_1/c", "property": "Bader charges", "method": {"name": "r²SCAN+rVV10, with Bader's analysis of the density", "program": "our DFT code", "known_error": "In our tests on over 100 crystals, our DFT code's and VASP's mean charges of an element differed by 0.01 e in the median, and by about 0.3 e at most, in perchlorates, where our DFT code's match a calculation with all the electrons."}, "notes": ["Sites are numbered by element in the order of the structure's list, and are given only where an element's atoms differ by 0.05 e or more.", "A Bader charge is not an oxidation state: in a salt it's usually smaller, and in an alloy it also counts how the atoms share the space.", "Our own script averages the atoms' charges, and gives any maximum of the density on a bond between two like atoms of a non-metal or metalloid to those atoms.", "The remaining notes are on the crystal's structure and ground state.", "The gap in r²SCAN+rVV10 is typically 20 to 30% too narrow, by our tests."], "values": {"mean_charges_e": {"P": 1.61, "S": -0.46}, "charges_of_unlike_sites_e": {"S1": -0.51, "S2": -0.24, "S3": 0.04, "S4": -0.89, "S5": -0.52, "S6": -0.23, "S7": -0.89}, "mean_basin_volumes_Å3": {"P": 10.2, "S": 28.4}}, "structure": {"cell": {"a": 6.506, "b": 10.757, "c": 12.639, "beta": 93.62}, "sites": [["P", "4e", 0.02, 0.1825, 0.1005], ["P", "4e", 0.3431, 0.7058, 0.8196], ["S", "4e", 0.0325, 0.6461, 0.8224], ["S", "4e", 0.0766, 0.2204, 0.9414], ["S", "4e", 0.1533, 0.6572, 0.1058], ["S", "4e", 0.2336, 0.0709, 0.1548], ["S", "4e", 0.2875, 0.6206, 0.3942], ["S", "4e", 0.4039, 0.7403, 0.6604], ["S", "4e", 0.4477, 0.0969, 0.6187]], "relaxed_in": "r²SCAN+rVV10", "starting_structure": "a calculated one from the Materials Project"}, "ground_state": {"method": "r²SCAN+rVV10", "program": "our DFT code", "energy_above_hull_meV_per_atom": 0, "magnetic_order": "none"}, "run_times": {"this_property": ["Our DFT code, r²SCAN+rVV10 single point with Bader charges (36 atoms, 54 k-points): 29 s on 16 vCPUs (AMD EPYC)."]}}